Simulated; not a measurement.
{"property": "capture of carriers at a defect's level", "host": "wurtzite ZnO", "formula": "ZnO", "space_group": "P6_3mc", "defect": "Os on a site of Zn", "symbol": "Os_Zn", "level": "(+2/+1)", "method": "Every value is calculated by DFT, and not measured, in our plane-wave PAW DFT code. Each is under its method's name: the screened hybrid HSE06; DD-r²SCAN, which is r²SCAN with a share of 1/ε∞ = 0.229 of unscreened exact exchange; the middle-range hybrid HISS; or plain r²SCAN, whose gap is too narrow. The cell has 140 sites, on r²SCAN's lattice, with one mean-value k-point and smooth cutoffs centred on 510 eV (HSE06 and HISS) and 540 eV (DD-r²SCAN and r²SCAN). Each charge's start came from a search of many sites, shapes and spins in r²SCAN and HSE06. HSE06 relaxed those starts. To find two states that a downhill path joins, one charge's structure is then given the other charge and relaxed. Each method relaxed both states at those spins, and followed each along the line through the minima, with closed shells kept unpolarised. Lower electronic states were searched for at both minima's structures, and not at the other points. The points take a looser SCF tolerance than the default, which moved a test's energy by under 0.2 meV. Where the carrier leaves its orbital on the defect, the difference of the two curves is extended as a straight line. Levels have Kumagai and Oba's correction (Phys. Rev. B 89, 195205), and count from that method's own band edges. The ions beyond the cell are added, as a second vibration that a point charge displaces, to the relaxation energies, Huang–Rhys factors, light, barriers and cross-sections. Cross-sections follow Alkauskas, Yan and Van de Walle (Phys. Rev. B 90, 075202), on each method's anharmonic curves. All take HSE06's electron–phonon coupling with the bands within 26 meV of the edge, uncorrected for the cell's charge, and a point charge's Sommerfeld factor at HSE06's harmonic mean mass. That analysis is by our own code. There is no spin–orbit coupling, dispersion term, vibrational entropy or narrowing of the gap by vibrations.", "lab_check": {"result": "This kind missed most of the marks that were set before it was compared with measurements. Only its levels passed. The figures are HSE06's, mostly for Si, Ge and GaN, and no gate oxide or silicon nitride was checked.", "levels": "Passed in HSE06 and DD-r²SCAN, and missed in the other two. 55 of 57 were found, and missed by 0.13 eV on average (10% of the gap), and by up to 0.67. DD-r²SCAN's missed by 0.13, HISS's by 0.18 and r²SCAN's by 0.28. Differences within a host missed by 0.14 eV, which is 90% of their mean size, though those over 0.2 eV had the right sign in 93% of pairs. The only three in oxides (Ga₂O₃ and ZnO) were all about 0.4 eV too shallow (34 to 71% of their depth). HSE06's gaps of GaN and AlN are 8% too narrow, and the other hybrids' 5 to 16% too wide. Oxides' gaps may be further off.", "relaxation_energies": "Missed. 20 were too large by 0.17 eV on average (53% of the measured mean), as an offset and not a factor, and the other hybrids' were larger still. In GaN about 0.07 eV of that comes from how the measured ones are defined. Changes within a host were good to 28%, and those over 0.1 eV had the right sign in 96% of pairs. Ten phonon energies were 37% too low, largely as they leave out the ions beyond the cell.", "light": "Missed. All 16 energies were too low, by 0.45 eV on average (17%; DD-r²SCAN's missed by 12% and HISS's by 11%) and by up to 1.3 in ZnO, though changes over 0.2 eV within a host all had the right sign. Ten widths in GaN were within 11% on average, but their order was unreliable.", "cross_sections": "Missed badly. 30 of 44 got a value. The 16 that release under three times their relaxation energy were off by a median factor of 10, and by up to 10⁵. The other 14 were off by a median factor of about 6,000, and by up to 10¹⁰ or more, nearly all too low, as were all 7 at attractive centres.", "barriers": "Missed. The cross-sections' own had a value for only 11, which missed by 0.02 eV on average, or as much as their size. Of the 16 classical barriers on the curves, 8 were under 0.1 eV, and the rest were 0.12 to 2.3 eV. So a high barrier or a small cross-section here doesn't show that the real capture is slow."}, "known_error": "A random sample, of 69 levels of 25 defects, was repeated in HSE06 in a cell about twice as large, at one k-point. In gaps over 2 eV the levels moved by 0.3% of the gap on average, the relaxation energies by 1.5% of their mean and the barriers by 5% of theirs. In narrower gaps those were 1.3%, 7% and 27%, the last mostly in a few cases. Cross-sections typically moved under twofold, but at worst by over 10⁵ (in Ge). By the later, fuller set of those repeats, about one in nine distances between the minima, and one in seven Huang–Rhys factors, moved by 10% or more. Searching 26 crossings in all coordinates changed their barriers by about 20% of their mean, and lowered 5 by over 0.1 eV. In a small cell, VASP's HSE06 repeated 172 sums of the two relaxation energies to 0.3% of their mean in the wider gaps, and to 0.5% in the narrower. In one more it ended in another electronic state, and was 55% higher. A barrier that rests on an extended curve is rough. Searching 47 defects again, with three times the random moves, found a state that was over 0.1 eV lower at 5 of their 154 stable charges (3%), all in oxides.", "definitions": "Q is the mass-weighted distance along the straight line from the higher charge's minimum (x = 0) to the lower's (x = 1). A charge's relaxation energy is its energy at the other's structure above its own minimum. Its phonon energy is from the cell's curvature along Q about that minimum, and its Huang–Rhys factor counts the phonons in its relaxation. A barrier on the curves is the least classical energy at which the two states meet, with the carrier at its band's edge. Tunnelling or a crossing off the line can make a real activation energy far lower, and a repulsive centre's field adds to it. Marcus's is (released − λ)²/4λ, for the mean relaxation energy λ, where the two are within twofold. A capture is inverted if it releases more than the final charge's relaxation energy. Light's energies are vertical ones, between the level and that band's edge. They're given where they lie in the gap and both charges keep the carrier on the defect, and don't show that it glows. A width is at half height, for a Gaussian. It takes one vibration along the line for all those in the cell, and so is narrower than they would give wherever soft and stiff ones both take part. A cross-section is for direct capture by many phonons alone, into one final structure, and is the coefficient over √(3kT/m), with the density-of-states mass. It leaves out capture through excited or hydrogen-like states, other vibrations, Auger capture and light, so a real one can be far larger. The carrier is taken to be in its band, though many oxides trap holes by themselves. A host's atom between the sites, with an empty site beside it, has sometimes just swung aside by about 1 Å, with its bonds whole. A small v is a vacancy.", "notes_with_values_in_HSE06_unless_they_name_another_method": ["Some of these results are doubtful; see the notes after them."], "band_gap_eV": {"HSE06": 2.54, "DD-r²SCAN": 3.35, "HISS": 3.46, "r²SCAN": 1.26}, "level_above_valence_band_eV": {"HSE06": 2.1, "DD-r²SCAN": 2.39, "HISS": 2.47, "r²SCAN": 1.25}, "distance_between_the_minima_u½Å": {"HSE06": 4.7, "DD-r²SCAN": 4.65, "HISS": 4.28, "r²SCAN": 5.11}, "longest_move_of_an_atom_Å": {"HSE06": 0.25, "DD-r²SCAN": 0.25, "HISS": 0.23, "r²SCAN": 0.27}, "part_of_each_relaxation_energy_from_ions_beyond_the_cell_eV": 0.21, "states": [{"charge": 2, "net_spin_μB": 2, "structure_in_HSE06": "One Os lies 0.41 Å from a 4-fold site of Zn, with 5 O at 1.86 to 2.09 Å. Of the host's other atoms, these have drawn apart: Zn–O from 1.98 to 3.22 Å.", "relaxation_energy_eV": {"HSE06": 1.21, "DD-r²SCAN": 1.22, "HISS": 1.32, "r²SCAN": 1.02}, "phonon_energy_meV": {"HSE06": 20, "DD-r²SCAN": 21, "HISS": 23, "r²SCAN": 17}, "Huang_Rhys_factor": {"HSE06": 53.0, "DD-r²SCAN": 51.0, "HISS": 50.0, "r²SCAN": 50.0}}, {"charge": 1, "net_spin_μB": 3, "structure_in_HSE06": "One Os lies 0.45 Å from a 4-fold site of Zn, with 5 O at 1.96 to 2.24 Å. Of the host's other atoms, these have drawn apart: Zn–O from 1.98 to 3.15 Å.", "relaxation_is_a_rough_one_from_an_extended_curve_in": "HSE06, DD-r²SCAN, HISS and r²SCAN", "relaxation_energy_eV": {"HSE06": 1.32, "DD-r²SCAN": 1.34, "HISS": 1.4, "r²SCAN": 1.07}, "phonon_energy_meV": {"HSE06": 22, "DD-r²SCAN": 23, "HISS": 24, "r²SCAN": 19}, "Huang_Rhys_factor": {"HSE06": 54.0, "DD-r²SCAN": 53.0, "HISS": 52.0, "r²SCAN": 48.0}}], "electron_capture": {"reaction": "Os_Zn(+2) + e⁻ → Os_Zn(+1)", "centre": "attractive", "energy_released_eV": {"HSE06": 0.45, "DD-r²SCAN": 0.96, "HISS": 0.99, "r²SCAN": 0.01}, "barrier_rests_on_an_extended_curve_in": "HSE06, DD-r²SCAN, HISS and r²SCAN", "barrier_on_the_curves_eV": {"DD-r²SCAN": 0.03, "HISS": 0.03}, "Marcus's_barrier_eV": {"HSE06": 0.13, "DD-r²SCAN": 0.02, "HISS": 0.03, "r²SCAN": 0.26}, "absorbed_light_that_frees_the_carrier_eV": {"HSE06": 1.65, "DD-r²SCAN": 2.18, "HISS": 2.31, "r²SCAN": 1.03}, "doubts_on_the_cross_section": "An attractive centre often captures much faster through its hydrogen-like states. A value over 1.7e-13 cm² passes what s-wave scattering allows at 300 K, so it only shows that the capture is very fast.", "direct_multiphonon_cross_section_at_300_K_cm²": {"HSE06": 7e-15, "DD-r²SCAN": 7.8e-13, "HISS": 5.9e-13, "r²SCAN": 3.8e-17}, "its_range_among_the_hybrids_in_decades": 2.0, "in_HSE06": {"coupling_eV_per_u½Å": 0.086, "coupling_taken_at": "Os_Zn(+1)", "Sommerfeld_factor_at_300_K": 18.0, "coefficient_at_300_K_cm³_per_s": 1.6e-07, "cross_section_cm²": {"150 K": 3.8e-16, "450 K": 1.9e-14}, "its_activation_energy_near_300_K_eV": 0.08}}, "hole_capture": {"reaction": "Os_Zn(+1) + h⁺ → Os_Zn(+2)", "centre": "repulsive", "energy_released_eV": {"HSE06": 2.1, "DD-r²SCAN": 2.39, "HISS": 2.47, "r²SCAN": 1.25}, "barrier_rests_on_an_extended_curve_in": "DD-r²SCAN", "barrier_on_the_curves_eV": {"r²SCAN": 0.02}, "Marcus's_barrier_eV": {"HSE06": 0.14, "DD-r²SCAN": 0.24, "HISS": 0.23, "r²SCAN": 0.01}, "emitted_light_eV": {"HSE06": 0.89, "DD-r²SCAN": 1.17, "HISS": 1.15, "r²SCAN": 0.23}, "its_width_at_0_K_eV": {"HSE06": 0.4, "DD-r²SCAN": 0.4, "HISS": 0.43}, "direct_multiphonon_cross_section_at_300_K_cm²": {"HSE06": 2.8e-22, "DD-r²SCAN": 2.9e-24, "HISS": 1.3e-23}, "its_range_among_the_hybrids_in_decades": 2.0, "in_HSE06": {"coupling_eV_per_u½Å": 0.0074, "coupling_taken_at": "Os_Zn(+1)", "Sommerfeld_factor_at_300_K": 0.0015, "coefficient_at_300_K_cm³_per_s": 2.5e-15, "cross_section_cm²": {"150 K": 3.9e-24, "450 K": 3.6e-21}, "its_activation_energy_near_300_K_eV": 0.17}}, "agreement_between_methods": {"the_level_lies": {"in the gap's upper half": "HSE06, DD-r²SCAN, HISS and r²SCAN"}, "the_lower_barrier_on_the_curves_is": {"the electron's": "HSE06, DD-r²SCAN and HISS", "the hole's": "r²SCAN"}, "the_electron's_capture_is": {"not inverted": "HSE06, DD-r²SCAN, HISS and r²SCAN"}, "the_hole's_capture_is": {"inverted": "HSE06, DD-r²SCAN, HISS and r²SCAN"}, "range_of_λ_among_the_hybrids_as_percent_of_its_mean": 7}, "atoms_in_HSE06": {"orbital_that_takes_the_carrier": "By Löwdin's projections at x = 0.5 and one k-point, which can make like atoms differ, it has 56% on Os1 (mostly d), 17% on O2 (mostly p), 7% on O1 (mostly p) and 6% on O3 (mostly p), and 3% on the half of the atoms that is furthest from the defect.", "bonds_and_near_distances_that_change_most_Å_from_+2_to_+1": ["O2–Os1 1.962 → 2.245", "O1–Zn1 2.220 → 2.074", "O2–Zn3 2.092 → 1.951", "O2–Zn2 2.080 → 1.974", "O1–Os1 1.859 → 1.964", "O1–Zn4 2.055 → 1.953"], "columns": "atom | place at x = 0, in Å from the defect's middle | move to x = 1, in Å | moments at x = 0 and 1, in μB | Bader charges likewise", "nearest_atoms": ["Os1 | 0.00 0.00 0.00 | 0.07 -0.23 0.01 | 1.44 2.21 | 1.93 1.57", "O1 | 1.60 0.94 -0.15 | -0.09 0.15 -0.05 | 0.15 0.17 | -1.18 -1.23", "O2 | -1.83 0.69 -0.18 | -0.03 0.20 -0.03 | 0.10 0.15 | -1.18 -1.26", "O3 | -0.33 -1.93 -0.19 | -0.02 -0.22 -0.02 | 0.10 0.17 | -1.18 -1.23", "O4 | -0.12 -0.07 2.06 | 0.03 -0.07 0.04 | 0.04 0.04 | -1.23 -1.24", "O5 | -0.09 -0.05 -2.08 | 0.02 -0.10 -0.03 | 0.01 0.01 | -1.24 -1.26", "Zn1 | 1.58 0.92 -2.37 | -0.03 0.01 0.10 | 0.01 0.01 | 1.31 1.31", "Zn2 | -1.87 0.86 -2.25 | 0.05 0.00 0.07 | 0.01 0.01 | 1.31 1.30", "Zn3 | -1.80 2.70 0.38 | 0.00 0.04 -0.01 | 0.01 0.01 | 1.31 1.31", "Zn4 | 1.48 2.90 0.44 | -0.04 0.03 0.00 | 0.01 0.02 | 1.31 1.31"]}, "curves_in_HSE06": {"columns": "x | Q in u½Å | the cell's energy in eV above its own minimum, of Os_Zn(+2) | of Os_Zn(+1). Brackets mark a point that the curve leaves out, as one charge's electrons are changing their state there or before it, and a dash one that wasn't obtained.", "points": ["-1.41 | -6.63 | 2.567 | (3.061)", "-1.04 | -4.90 | 1.397 | (1.909)", "-0.71 | -3.35 | 0.625 | (1.150)", "-0.37 | -1.74 | 0.157 | (0.691)", "0.00 | 0.00 | 0.000 | (0.539)", "0.25 | 1.17 | 0.064 | (0.559)", "0.50 | 2.35 | 0.257 | 0.298", "0.75 | 3.52 | 0.578 | 0.078", "1.00 | 4.70 | 0.998 | 0.000", "1.34 | 6.29 | 1.697 | 0.147", "1.68 | 7.91 | 2.614 | 0.596", "2.05 | 9.64 | 3.732 | 1.385", "2.46 | 11.56 | (5.114) | 2.564"]}, "host_crystal": {"primitive_cell_Å": ["3.2354 0.0000 0.0000", "-1.6177 2.8020 0.0000", "0.0000 0.0000 5.2115"], "supercell_matrix": [[2, 4, -1], [1, -3, -1], [-4, -3, -1]], "nearest_image_Å": 12.4, "means_over_directions_in_r²SCAN": {"optical_permittivity": 4.36, "static_permittivity": 9.08, "mean_longitudinal_optical_phonon_meV": 70}, "masses_of_one_band_and_valley_in_HSE06": {"electron": {"density_of_states": 0.25, "harmonic_mean": 0.25}, "hole": {"density_of_states": 1.7, "harmonic_mean": 0.7}}}, "notes_on_the_results": {"notes_with_values_in_HSE06_unless_they_name_another_method": ["This Os_Zn(+2) lies 0.37 eV above the lowest that was found at that charge, which has a net spin of 0 μB against this one's 2. The level between the two charges' lowest states is at 2.47 eV from the valence band's edge.", "At the other charge's structure Os_Zn(+2) has a lower electronic state than the one whose values are given: by 0.25 eV in HSE06 (net spin 4 μB), 0.34 eV in DD-r²SCAN (net spin 4 μB), 0.32 eV in HISS (net spin 4 μB) and 0.16 eV in r²SCAN (net spin 4 μB).", "In the search for starts Os_Zn(+1) had another spin within 0.1 eV, so its spin is undecided.", "One carrier changes the net spin by only 1 μB, so no single capture joins the two charges' lowest states."]}, "run_times": ["HSE06 relaxation and search for lower electronic states in our DFT code, 4 runs (140 atoms): 32 to 57 s each on one H100.", "HSE06 in our DFT code: both charges' relaxations, the points of both curves, and the searches for lower electronic states (140 atoms): 306 s on one H100.", "HSE06 relaxation of the perfect supercell, and band edges in the primitive cell, in our DFT code (140 atoms): 13 s on one H200.", "HSE06 electron–phonon couplings with the band edges in our DFT code (140 atoms): 89 s on one H100.", "DD-r²SCAN in our DFT code: both charges' relaxations, the points of both curves, and the searches for lower electronic states (140 atoms): 387 s on one H100.", "DD-r²SCAN relaxation of the perfect supercell, and band edges in the primitive cell, in our DFT code (140 atoms): 17 s on one H200.", "HISS in our DFT code: both charges' relaxations, the points of both curves, and the searches for lower electronic states (140 atoms): 413 s on one H100.", "HISS relaxation of the perfect supercell, and band edges in the primitive cell, in our DFT code (140 atoms): 26 s on one H200.", "r²SCAN in our DFT code: both charges' relaxations, the points of both curves, and the searches for lower electronic states (140 atoms): 1,527 s on 32 vCPUs (AMD EPYC 9755).", "r²SCAN relaxation of the perfect supercell, and band edges in the primitive cell, in our DFT code (140 atoms): 12 s on 32 vCPUs (AMD EPYC)."]}